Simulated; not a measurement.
{"formula": "Mg5ZnGa4", "space_group": "P4/mmm", "property": "optical response and colour of a metal", "method": {"name": "r²SCAN", "program": "dft", "known_error": "In our tests on 21 metals, its reflectance near 633 nm missed the measured one by 4 percentage points in the median, but by 19 to 28 in copper, TiN and AuAl₂, and in an earlier test by 38 in VN."}, "notes": ["The spectrum is that of independent particles, without local fields or spin–orbit coupling. The free electrons' damping isn't calculated, but taken as 0.1 eV. The transitions between bands are smeared by 0.1 eV, and their lifetimes, which would smooth peaks and dips, are left out.", "A reflectance is a flat surface's at normal incidence, and the colour is that of its mirror reflection in daylight. They and ε are means over polarisations. The film is free-standing and has that mean ε, and the sunlight is AM1.5G. The sphere is far smaller than the wavelength, and a value for a range is a mean over photon energy. The dip is the lowest clear local minimum from 390 to 750 nm, and its place is only rough.", "The lowest plasmon is taken as the first energy at which ε₁ rises through zero with an ε₂ under 2, or under 5 if that zero is sharp. The strongest peak of energy loss can lie far higher. Over 8 eV ε₁ often grazes zero, so the plasmon can be many eV wide, and another zero could have counted. Its energy hasn't been tested against measurement."], "values": {"unscreened_plasma_energy_of_free_electrons_eV": 9.37, "least_unscreened_plasma_energy_over_polarisations_eV": 9.29, "polarisation_of_plasmon_and_onset": "none, as they are those of the mean ε", "lowest_plasmon_eV": 12.95, "interband_onset_eV": null, "reflectance_percent": {"450 nm": 69, "550 nm": 75, "633 nm": 93, "650 nm": 94}, "permittivity_at_633_nm": {"ε1": -24, "ε2": 4.4}, "dip_in_reflectance": {"wavelength_nm": 510, "reflectance_percent": 57}, "interband_ε2": {"0.5 eV": 106, "0.75 eV": 61, "1 eV": 25, "1.25 eV": 12, "1.5 eV": 6.4, "2 eV": 3.1, "3 eV": 13, "5 eV": 1.7}, "plasmonic_quality_−ε1/ε2_at_633_nm": 5.4, "colour_CIELAB": {"L*": 90, "a*": 14, "b*": 7, "C*": 16}, "sunlight_absorbed_by_an_opaque_piece_percent": 13, "daylight_through_a_10_nm_film_percent": 36, "width_of_hyperbolic_range_eV": 0.0, "absorption_of_a_small_sphere_in_water_um2_per_um3": {"400 to 700 nm": 11, "700 to 1350 nm": 0.53}, "mean_interband_ε2_from_800_to_2500_nm": 37}, "structure": {"cell": {"a": 3.227, "c": 17.649}, "sites": [["Mg", "1a", 0, 0, 0], ["Mg", "2g", 0, 0, 0.2042], ["Mg", "2g", 0, 0, 0.4062], ["Zn", "1d", 0.5, 0.5, 0.5], ["Ga", "2h", 0.5, 0.5, 0.1021], ["Ga", "2h", 0.5, 0.5, 0.3055]], "relaxed_in": "r²SCAN", "starting_structure": "a calculated one from the Alexandria database"}, "ground_state": {"method": "r²SCAN", "program": "dft", "energy_above_hull_meV_per_atom": 63, "magnetic_order": "none"}, "notes_on_the_results": {"notes": ["The free electrons' plasma energy is 9.37 eV (9.4 across c and 9.3 along c). With the transitions between bands, the lowest plasmon lies at 12.95 eV, where the mean ε₁ rises through zero and ε₂, with the free electrons' part, is 0.13.", "Up to 8 eV, the mean ε₂ of the transitions between bands has a local peak of 19 at 2.7 eV. It is already over 1 at 0.3 eV, the lowest energy that is looked at, so no onset is given. A clear window, in which it stays under 1 just above the plasmon, is looked for only where the plasmon lies under 5 eV.", "Between 0.5 and 5 eV, a small sphere of it in water absorbs with its most prominent peak at 2.36 eV, where its cross-section for each volume is 24 μm² per μm³ and ε is −6.3 + 7.8i for the polarisation that absorbs most. By 5 eV that cross-section has risen further, to 68. The sphere's plasmon needs ε₁ near −3.5 and a small ε₂."]}, "run_times": {"this_property": ["r²SCAN single point with independent-particle optics (10 atoms, 392 k-points, 115 bands, k·p interpolation between the k-points): 1.8 min on 4 vCPUs (AMD EPYC)."]}}